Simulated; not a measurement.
{"property": "migration barrier of a dopant or an impurity", "host": "GeO2", "host_structure": "α-quartz", "guest": "Zn", "defect": "interstitial Zn", "charge": 2, "unpaired_electrons": 0, "choice_of_charge": "A rough first look in r²SCAN tried the charges +2 and 0. This one was taken as the lowest of those over part of the gap. It needn't be the stable one at a given Fermi level.", "definition": "The highest point of the lowest path that was found on which the guest can travel without end in at least one direction, counted from the defect's lowest form (a form is a relaxed local minimum), at a fixed charge and spin. As for diffusion in equilibrium, the path needn't pass through that form, though a guest that starts there has to get out of it first. The guest may take a host atom's site while that atom stays beside it (within 3.3 Å for the lowest form, unless the path has a lower one, and about 4.7 Å on the way, or 0.3 Å more in the larger cell). It leaves out the energy to form the defect, and any trapping at others.", "method": "Plane-wave PAW DFT in our DFT code, on the host's r²SCAN lattice, with the supercell fixed and all atoms free. Forms were relaxed from many starts and joined by climbing-image elastic bands, in r²SCAN at 420 eV, in 72 sites with one mean-value k-point. The search then went on from its low forms and hops in 243 sites with the Γ point. In all it took 86 relaxations and 36 bands in r²SCAN. r²SCAN's barrier is from single points on the deciding structures, at 520 eV with one mean-value k-point. HSE06's adds to each of those the change from r²SCAN to HSE06 in the 72-site cell, where both relaxed the forms and the bands. HSE06 had no search of its own. The barrier has no spin polarisation. Single points at 420 eV, with the searches' k-points, then tested the lowest form and the highest saddle against r²SCAN's triplet and, if that lay under 2.5 eV above, against a start with opposite spins. Warnings about magnetism can come from those. A charged cell has a uniform background, and no correction, which would nearly cancel in a barrier. There is no zero-point, thermal, spin–orbit or added dispersion term.", "known_errors": "Against measured barriers of interstitials, r²SCAN missed 13 in covalent semiconductors, mostly silicon, by 0.11 eV on average (at worst 0.75 too low); 5 of H, Li and He in TiO₂, SnO₂ and In₂O₃ by 0.42 eV on average (at worst 1.15 too low); and 10 loosely measured ones, most in nitrides, by 0.43 eV on average (at worst 1.15 too low). HSE06 did about as well. None was of a halogen or in HfO₂, ZrO₂ or Al₂O₃, and a measured barrier can include trapping or be along a harder direction. The search can miss a lower form or path. A second one, with other random starts and twice the effort, moved 3 of 97 barriers by over 0.1 eV. VASP, on the same structures, came within 0.02 eV of 18 r²SCAN barriers of closed-shell defects in hosts with a gap, on average, and 0.11 at worst.", "migration_barrier_eV": {"r2SCAN": 0.2, "HSE06": 0.21}, "r2SCAN_barrier_is_for_travel": "along [0 0 1]", "directions": {"about": "These are r²SCAN's as relaxed, and those by extent count from form A. Directions and planes are in the conventional cell, and stand for their equivalents, which together may span more dimensions than one path does. All but the lowest had a lighter search, and so are upper bounds.", "r2SCAN_barriers_by_extent_of_travel_eV": {"along [0 0 1]": 0.2, "in all three dimensions": 1.42}}, "path": {"about": "Structures and energies here are r²SCAN's as relaxed, before the final single points, and energies count from form A. A letter stands for all of a form's copies by symmetry, and a hop may be taken either way. Up to five of the lowest forms are listed, with those on the path. Other atoms than those named may lie well off their sites.", "forms": {"A": {"r2SCAN_energy_eV": 0.0, "is": "Zn between the sites. Nearest to the guest are 4 O at 1.97 to 1.99 Å."}, "B": {"r2SCAN_energy_eV": 0.07, "is": "Zn between the sites. Nearest to the guest are 4 O at 1.98 to 2.09 Å."}}, "hops": [{"hop": 1, "between": ["A", "A"], "largest_moves": "Zn by 1.9 Å", "r2SCAN_energies_along_it_eV": [0.0, 0.06, 0.2, 0.06, 0.0], "is_the_highest": true}], "a_sequence_of_hops_that_repeats": [1], "at_the_highest_saddle": "Nearest to the guest are 2 O at 1.93 Å and 2 O at 2.14 Å."}, "r2SCAN_as_relaxed_by_sites_in_the_supercell_eV": {"72": 0.19, "243": 0.2, "72, for the larger cell's form and saddle": 0.19}, "structures": {"about": "The cells are the host's r²SCAN ones. The atoms are those within 4.5 Å of the guest, in Å from it, as r²SCAN relaxed them. The saddle needn't lie beside the lowest form.", "space_group": "P3_121 (152)", "conventional_cell_ang": [[4.986, 0.0, 0.0], [-2.493, 4.318, 0.0], [0.0, 0.0, 5.677]], "supercell_ang": [[-7.48, 12.955, 0.0], [-7.48, -12.955, 0.0], [0.0, 8.637, 17.032]], "lowest_form": ["Zn 0.00 0.00 0.00", "O 1.49 1.17 -0.55", "O 1.48 -1.18 0.56", "O -1.51 -0.50 -1.20", "O -1.51 0.48 1.20", "Ge 2.75 -0.01 0.00", "Ge -2.79 -0.01 0.00", "O 0.63 -1.72 -2.38", "O 0.63 1.71 2.39", "Ge -1.02 2.07 1.96", "Ge -1.02 -2.08 -1.95", "O -1.12 3.03 0.51", "O -1.12 -3.04 -0.51", "Ge 1.54 2.37 -1.92", "Ge 1.54 -2.38 1.93", "O 0.63 1.62 -3.20", "O 0.63 -1.63 3.21", "O 3.58 -0.43 -1.43", "O 3.58 0.42 1.43", "O -1.82 2.53 -2.35", "O -1.82 -2.54 2.36", "O -3.73 1.29 -0.58", "O -3.73 -1.30 0.59", "O 0.93 3.86 -1.32", "O 0.93 -3.88 1.33", "Ge -1.00 1.92 -3.78", "Ge -0.09 4.36 0.02", "Ge -1.00 -1.93 3.79", "Ge -0.09 -4.37 -0.01"], "highest_saddle": ["Zn 0.00 0.00 0.00", "O -1.83 0.47 0.37", "O 1.32 -1.35 -0.37", "O 1.25 1.02 -1.41", "O 0.26 1.59 1.41", "O -1.59 -0.52 -2.09", "O 0.35 -1.64 2.09", "Ge 2.53 -0.17 -1.04", "Ge -1.41 2.11 1.04", "Ge -2.91 -0.10 -0.99", "Ge 1.36 -2.57 0.99", "O -1.46 3.05 -0.40", "O 3.37 0.26 0.40", "O -1.27 -3.11 -1.42", "O -2.05 -2.65 1.42", "Ge -1.13 -2.07 -2.82", "Ge -1.23 -2.01 2.82", "Ge 1.29 2.19 -2.80", "Ge 1.25 2.22 2.80", "O 0.52 -1.85 -3.32", "O -1.86 -0.47 3.32", "O 0.74 -4.06 0.40", "O -3.88 -1.39 -0.40", "O 3.35 -0.57 -2.47", "O -2.17 2.62 2.47", "O -3.89 1.20 -1.52", "O 2.98 -2.77 1.52", "O 0.68 3.71 -2.24", "O 2.87 2.44 2.24", "Ge -0.33 4.29 -0.94", "Ge 3.88 1.86 0.94", "O 0.42 1.51 -4.13", "O 1.10 1.12 4.13"]}, "warnings_in_any_run_including_those_set_aside": {"cutoff_below_recommended": "The cutoff of 420 eV is below the recommended 500 eV.", "neb_end_point": "The first end point is at least 0.018 eV higher than another geometry on the same side of the energy maximum, so the barrier from this end point is underestimated.", "lost_moment": "An atom or the cell lost its initial magnetic moment."}, "run_times": ["a first look at one charge, with several r²SCAN relaxations side by side, in our DFT code (73 atoms): 128 s on 16 vCPUs (AMD EPYC).", "a stretch of the search, which is many r²SCAN relaxations and elastic bands, in our DFT code, 2 runs (73 to 244 atoms): 1,721 to 2,252 s each on 16 vCPUs (AMD EPYC).", "r²SCAN single point, in our DFT code, 2 runs (73 atoms): 15 to 16 s each on 16 vCPUs (AMD EPYC).", "r²SCAN single point, at the higher cutoff and on the finer mesh, in our DFT code, 4 runs (244 atoms): 67 to 90 s each on 16 vCPUs (AMD EPYC).", "relaxations in r²SCAN and then in HSE06, in our DFT code, 2 runs (73 atoms): 49 to 78 s each on 16 vCPUs (AMD EPYC).", "elastic bands in r²SCAN and then in HSE06, with their ends' relaxations, in our DFT code, 2 runs (73 atoms): 234 to 279 s each on 16 vCPUs (AMD EPYC).", "HSE06 single point, in our DFT code (73 atoms): 51 s on 16 vCPUs (AMD EPYC).", "r²SCAN single points that test a closed shell against spin-polarised states, in our DFT code, 3 runs (73 to 244 atoms): 45 to 175 s each on 16 vCPUs (AMD EPYC)."]}